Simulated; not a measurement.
{"formula": "Cu3SF2", "space_group": "Imm2", "property": "magnetic ground state among collinear orders", "method": {"name": "r²SCAN", "program": "dft", "known_error": "On oxides and halides that come out as metals without a U in our tests, it told rightly whether a magnet has a net moment or is an antiferromagnet in 25 of 44, and gave moments to 32 of 38 that have no magnetic order. Its competing phases and elements may have used any of our builds. Put on one zero, their energies agreed within 0.13 meV per atom in nine of ten, but about one magnetic run in fifty ended in another state."}, "structure": {"cell": {"a": 4.305, "b": 10.86, "c": 3.215}, "sites": [["Cu", "2a", 0, 0, 0], ["Cu", "4d", 0, 0.3469, 0.1287], ["S", "2b", 0, 0.5, 0.6336], ["F", "4d", 0, 0.2209, 0.6267]], "relaxed_in": "r²SCAN", "starting_structure": "a calculated one from the Alexandria database"}, "values": {"magnetic_order": "none", "kind_of_order_is_decided_in_this_method": true, "net_moment_μB_per_formula_unit": 0.0}, "ground_state": {"method": "r²SCAN", "program": "dft", "energy_above_hull_meV_per_atom": 101}, "notes_on_the_results": {"notes": ["Weak moments appear on a coarse mesh of k-points, but not on the finest."]}}